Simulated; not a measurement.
{"formula": "MnNiP2", "space_group": "Pmn2_1", "property": "electric field gradients and quadrupole couplings", "method": {"name": "r²SCAN", "program": "our DFT code", "known_error": "In our tests on 74 crystals, none a known magnet or with a U, 83 quadrupole couplings lay typically 10% from the measured ones, but small ones can be far off, and in four salts with nearly degenerate d orbitals Fe's Mössbauer splittings were mostly 1.6 to 3 times too large."}, "notes": ["The gradients are for atoms at rest. Vzz is the tensor's principal value of largest size. A coupling is the size of eQVzz/h, for the isotope's tabulated quadrupole moment Q (Stone, IAEA, INDC(NDS)-0833, 2021). A site's number counts its element's sites in the structure's order.", "The gradient at Ni is less sure than the known error says. In our repeats of gradients over 0.3 × 10²¹ V/m² that passed our other checks, our DFT code's and VASP's sizes differed by over a quarter at 17 of 48 sites of Ni and 12 of 44 of Ir, against 4% of all others.", "The gradients are those of the magnetic state, whose order, uneven filling of the orbitals or slight distortion can give a site a gradient or an asymmetry that the structure's symmetry forbids. Where it makes a site's atoms differ, the largest is given. An NQR line leaves out the hyperfine field of that order, which would split it.", "The remaining notes are on the crystal's structure and ground state.", "r²SCAN can give a metal moments that are too large, or that the real one lacks, and can choose the wrong order."], "caution": "Some of these results are doubtful; see the notes after them.", "structure": {"cell": {"a": 3.27, "b": 5.165, "c": 5.796}, "sites": [["Mn", "2a", 0, 0.2445, 0], ["Ni", "2a", 0, 0.7439, 0.0943], ["P", "2a", 0, 0.0519, 0.3728], ["P", "2a", 0, 0.5496, 0.7196]], "relaxed_in": "r²SCAN", "starting_structure": "a calculated one from the Open Quantum Materials Database"}, "values": {"sites": {"Mn": {"Vzz_1e21_V_per_m2": 2.68, "asymmetry": 0.93, "Vzz_axis": "along a", "isotope": "55Mn", "quadrupole_coupling_size_MHz": 21.4, "highest_NQR_line_MHz": 5.73}, "Ni": {"Vzz_1e21_V_per_m2": -1.53, "asymmetry": 0.29, "isotope": "61Ni", "quadrupole_coupling_size_MHz": 5.99, "highest_NQR_line_MHz": 3.03}, "P1": {"Vzz_1e21_V_per_m2": 1.46, "asymmetry": 0.38}, "P2": {"Vzz_1e21_V_per_m2": 6.78, "asymmetry": 0.93}}}, "ground_state": {"method": "r²SCAN", "program": "our DFT code", "energy_above_hull_meV_per_atom": 50, "magnetic_order": "antiferromagnetic"}, "notes_on_the_results": {"notes": ["By Löwdin's projections, Mn's d orbitals hold 5.96 electrons, and dxy + dx²−y² − (dxz + dyz)/2 − dz² is +0.05, with z along the axis of Vzz. These counts move charge from anions to cations, so they compare only between sites with like neighbours, and to about 0.03 electron. A positive imbalance makes Vzz more positive, but uneven p orbitals, which aren't counted, often outweigh it.", "At Ni, P1 and P2, a coarser mesh of k-points may change the gradient by up to a quarter, or by 0.04 × 10²¹ V/m² where it is small.", "Where the asymmetry is near 1, Vzz's sign and axis say little."]}, "run_times": {"this_property": ["Our DFT code, r²SCAN single point with electric field gradients, 2 runs (8 atoms, spin-polarised): 84 s (1,872 k-points) and 6.2 min (3,960 k-points) on 16 vCPUs.", "Our DFT code, r²SCAN single point (8 atoms, 924 k-points, spin-polarised): 67 s on 16 vCPUs (AMD EPYC).", "Together these used 2.3 vCPU-hours."]}}